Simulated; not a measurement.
{"material": "amorphous Si₃₆Ge₂₄Te₄₀", "family": "infrared chalcogenide glasses", "design": {"base": "Ge", "second": "Si", "second_percent": 36, "third": "Te", "third_percent": 40, "fourth": null, "fourth_percent": 0}, "nominal_atomic_percent": {"Ge": 24.0, "Si": 36.0, "Te": 40.0}, "method": "A learned potential (a NEP) cooled 6 melts of about 100 atoms (starting temperature 1200 K) at 0.7 K/ps, under 0.3 GPa, and another, PET-MAD, annealed them. r²SCAN+rVV10 then relaxed each glass's atoms and volume at 0 K. The melts were cooled under a load, which was chosen to bring six trial glasses near their measured densities. So fast a quench leaves more disorder than a real glass has, and the composition may really crystallise or unmix. The cells were relaxed in r²SCAN+rVV10 at one k-point, without spin, first by VASP and then more tightly by our DFT code, which moved a cell's atoms by up to 0.08 Å. The density, the neighbours, the spectrum and HSE06's levels are our DFT code's, of the cells as it left them. The moduli, the formation energy and any dielectric constant are VASP's, of the cells as VASP had left them. A cell counts as relaxed if no force is over 0.15 eV/Å. A learned potential proposes how the ions follow a strain or a field, and directions in which it slides are pinned. That can leave one cell's modulus a fifth too high. The moduli are Voigt's averages, an upper bound. Neighbours are counted within 0.4 Å of the sum of their covalent radii but not across four-membered rings, and their means are over the atoms. The mean bond length averages each kind of bond's median. The formation energy is from the elements' crystals and molecules, whose runs had their own cutoff and k-meshes, with no correction. The electrons' responses are plain r²SCAN's. The spectrum is our DFT code's, of independent electrons on a 2×2×2 mesh, with the empty bands raised by HSE06's shift. Tauc's line is fitted where α is 100,000 to 400,000 per cm. The index is at 1550 nm, from that spectrum alone. The index leaves out the defects' absorption, below the Tauc gap or under 0.25 eV in r²SCAN. From that cut up to the foot of the range of Tauc's fit, or to 0.2 eV above the cut if that is higher, ε₂ is capped by a curve of Tauc's form, (1 − cut/E)², which is scaled to meet the spectrum there, so that ε₂ falls to zero with no step. That shape is a choice. The index's standard error holds the cut and the cap still. A nearly gapless cell's index can be a fifth from the others'. In plain r²SCAN the mean gap of the cells is 0.50 eV at Γ, but 0.34 eV on the spectrum's mesh, so a gap at Γ can overstate a cell's band gap.", "check_against_measurements": {"summary": "Against measurements on chalcogenide films and glasses, this method's mean error, and its root-mean-square error in a change, were: density 3% low and 4% (32 cases, and 1 with no value); Young's modulus 14% low and 20% (32 cases); index 7% high and 11% (18 cases); dielectric constant κ 4% high and 24% (8 cases, and 2 with no value); Tauc gap 22% low and 29% (27 cases). Over amorphous materials of all sorts, they were 1% high and 2% for 50 bond lengths, and 1% high and 13% for 53 coordination numbers. Between like materials the Tauc gap did no better than predicting no change. There were too few cases to judge dielectric constant κ. No formation energy or thermal conductivity was compared. The check didn't have the cap on the spectrum, or our DFT code's relaxation, spectra and levels, so the errors with those are untested.", "properties": {"density": {"bar": "met", "least_change_taken_as_resolved": "10%"}, "Young's modulus": {"bar": "missed, with an error in a change of 20%, against a bar of 13% and 44% for predicting no change", "least_change_taken_as_resolved": "22%"}, "refractive index": {"bar": "missed, with an error in a change of 11%, against a bar of 3.5% and 22% for predicting no change", "least_change_taken_as_resolved": "13%"}, "mean bond length": {"bar": "missed, with an error in a change of 2.7% among films, against a bar of 2% and 22% for predicting no change", "least_change_taken_as_resolved": "4%"}, "mean coordination number": {"bar": "missed, with an error in a change of 13% (15% among films), against a bar of 10% and 69% for predicting no change", "least_change_taken_as_resolved": "17%"}}, "failed": {"Tauc gap, between like materials": "an error in a change of 29%, against a bar of 9% and 24% for predicting no change"}}, "density_g_per_cm3": {"mean": 4.54, "standard_error": 0.03, "cells": 6}, "youngs_modulus_gpa": null, "refractive_index": {"mean": 3.779, "standard_error": 0.045, "cells": 6}, "static_dielectric_constant": null, "tauc_gap_ev": {"mean": 0.771, "standard_error": 0.041, "cells": 6}, "mean_coordination": {"mean": 3.21, "standard_error": 0.007, "cells": 6}, "mean_bond_length_angstrom": {"mean": 2.509, "standard_error": 0.005, "cells": 6}, "formation_energy_ev_per_atom": {"mean": 0.087, "standard_error": 0.003, "cells": 6}, "reuss_lower_bound_on_youngs_modulus_gpa": null, "neighbours": {"Ge": {"Ge": {"number": 0.986, "median_distance_angstrom": 2.495}, "Si": {"number": 1.201, "median_distance_angstrom": 2.418}, "Te": {"number": 1.576, "median_distance_angstrom": 2.677}}, "Si": {"Ge": {"number": 0.801, "median_distance_angstrom": 2.418}, "Si": {"number": 1.87, "median_distance_angstrom": 2.357}, "Te": {"number": 1.324, "median_distance_angstrom": 2.538}}, "Te": {"Ge": {"number": 0.946, "median_distance_angstrom": 2.677}, "Si": {"number": 1.192, "median_distance_angstrom": 2.538}, "Te": {"number": 0.033, "median_distance_angstrom": 2.807}}}, "spectrum": {"note": "Near and below the gap it includes the defect states that so fast a quench leaves. There one cell's transition can dominate, and so coarse a mesh can exaggerate it.", "photon_energy_ev": [0.3, 0.8, 1.3, 1.8, 2.3, 2.8, 3.3, 3.8], "epsilon_2": [0.0, 2.149, 4.577, 7.011, 9.371, 11.452, 13.376, 14.74]}, "each_cells_hse06_gap_between_levels_at_gamma_ev": [0.695, 0.676, 0.475, 1.024, 0.823, 0.81], "hse06_shift_of_the_spectrum_ev": 0.312, "each_cells_refractive_index": [3.893, 3.765, 3.728, 3.622, 3.917, 3.742], "notes_on_the_results": {"why_null": "Values of youngs_modulus_gpa, reuss_lower_bound_on_youngs_modulus_gpa and static_dielectric_constant that aren't known to be sound are left out.", "remarks": ["Cell 3 gave no response to a field. As VASP had left it, its gap in r²SCAN is under 0.25 eV, which is too narrow for a finite field.", "HSE06's highest filled and lowest empty levels at Γ may be a defect's.", "HSE06's shift is how much further apart it puts the six levels on each side of the gap, on average, than r²SCAN does.", "Tauc's line is fitted to the cells' mean r²SCAN spectrum of independent electrons, raised by HSE06's shift, where α is 100,000 to 400,000 cm⁻¹.", "The cells that have a spectrum have a mean density of 4.540 g/cm³.", "These cells' mean spectrum absorbs at the index's wavelength (α is about 20,000 cm⁻¹, before any cap), so that figure is the real part.", "The index depends on the place and the shape of its cut. With a linear ramp from 0.2 eV below the cut to 0.2 eV above it, in place of the cap, it would be 3.938."]}, "run_times": ["melt and quench on a learned NEP in LAMMPS, and an anneal on PET-MAD-S 1.6, 6 runs (100 atoms): 1,152 to 1,180 s each on 4 vCPUs (AMD EPYC).", "r²SCAN+rVV10 relaxation in our DFT code, 6 runs (100 atoms): 38 to 54 s each on 8 vCPUs (AMD EPYC).", "r²SCAN optical spectrum and HSE06 levels in our DFT code, 6 runs (100 atoms): 84 to 285 s each on 16 vCPUs (AMD EPYC, Intel Xeon)."]}